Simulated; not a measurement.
{"series": "NH₃ splitting across P=O in amorphous films", "what_changes": "the film", "about": "These values are gathered from the members' own records, and the series may have further members that aren't given here. A pair of members is compared in the methods that have both. The methods disagree on it if two put it in opposite orders, each by more than any stated margin, and it's otherwise too close to tell if one is within that margin. Signs are counted likewise. A percentage is null where the mean size is within the margin. Agreement between methods doesn't show that they're right.", "quantities": [{"quantity": "the lowest top over the free gas, in eV", "methods_and_checks": ["Plane-wave PAW DFT in VASP 6.6.1, at Γ, in periodic amorphous cells with no surface, which a learned potential quenched or annealed and DFT relaxed. The learned potential PET-MAD searched the bonds, and r²SCAN+rVV10 repeated a few. The other methods are single points at its structures. A molecule H–Y splits across a bond M–X, to give M–Y and X–H. It reacts, with no second one to help it, and energies have no zero-point term. A top is a path's highest saddle, and its barrier counts from the lowest minimum found before it, inside the film. A lowest value is among the few bonds that DFT repeated, and a typical one is a mean over about three near the potential's median. Energies over the free gas include the strain of making room in a cell of fixed volume, which a surface would spare, and which can outweigh the bonds' own energies in a dense film or for a large molecule. At a metal, Y usually ends among several cations, of which M is only one and needn't be the nearest, so a film's different bonds can give much the same products. In a silicate X may have no second Si, so that the reaction there cuts no bridge between two Si. These reactions missed our thin check against measurements: the lowest energies of reaction were about 1.1 eV (530%) too low, the measured ones lay between our lowest and typical ones, and one of three orders was wrong. In small molecules all four functionals put such tops about 0.2 eV (15%) under CCSD(T)'s, so their agreement doesn't bound the error. A typical value is also unsure by about 0.2 eV (11 to 27%), from the choice of bonds. In films with a metal, a harder search moved values by up to 0.4 eV (about half their size), and a large molecule's typical ones by far more."], "members": [{"member": "borophosphosilicate glass with three B and two P to 14 Si", "note": "M and X stay bonded.", "r²SCAN+rVV10": 0.65, "r²SCAN": 0.92, "rev-vdW-DF2": 0.8, "PBE0-D3(BJ)": 0.63}, {"member": "phosphosilicate glass with one P to eight Si", "note": "M and X stay bonded.", "r²SCAN+rVV10": 0.88, "r²SCAN": 1.15, "rev-vdW-DF2": 0.82, "PBE0-D3(BJ)": 0.9}], "agreement": {"margin": 0.1, "all methods": {"on_each_member's_sign": {"agree": 2, "disagree": 0}, "on_each_pair's_order": {"agree": 0, "disagree": 0, "too_close_to_tell": 1}}, "r²SCAN against r²SCAN+rVV10": {"on_each_member's_sign": {"agree": 2, "disagree": 0}, "on_each_pair's_order": {"agree": 1, "disagree": 0}, "mean_difference": 0.27, "mean_absolute_difference_as_percent_of_the_mean_size": 35.3, "mean_absolute_difference_in_changes_between_members_as_percent_of_their_mean_size": 0.0}, "rev-vdW-DF2 against r²SCAN+rVV10": {"on_each_member's_sign": {"agree": 2, "disagree": 0}, "on_each_pair's_order": {"agree": 0, "disagree": 0, "too_close_to_tell": 1}, "mean_difference": 0.045, "mean_absolute_difference_as_percent_of_the_mean_size": 13.7, "mean_absolute_difference_in_changes_between_members_as_percent_of_their_mean_size": 91.3}, "PBE0-D3(BJ) against r²SCAN+rVV10": {"on_each_member's_sign": {"agree": 2, "disagree": 0}, "on_each_pair's_order": {"agree": 1, "disagree": 0}, "mean_difference": 0.0, "mean_absolute_difference_as_percent_of_the_mean_size": 2.6, "mean_absolute_difference_in_changes_between_members_as_percent_of_their_mean_size": 17.4}}}, {"quantity": "the barrier at the bond with the lowest top, in eV", "methods_and_checks": ["Plane-wave PAW DFT in VASP 6.6.1, at Γ, in periodic amorphous cells with no surface, which a learned potential quenched or annealed and DFT relaxed. The learned potential PET-MAD searched the bonds, and r²SCAN+rVV10 repeated a few. The other methods are single points at its structures. A molecule H–Y splits across a bond M–X, to give M–Y and X–H. It reacts, with no second one to help it, and energies have no zero-point term. A top is a path's highest saddle, and its barrier counts from the lowest minimum found before it, inside the film. A lowest value is among the few bonds that DFT repeated, and a typical one is a mean over about three near the potential's median. Energies over the free gas include the strain of making room in a cell of fixed volume, which a surface would spare, and which can outweigh the bonds' own energies in a dense film or for a large molecule. At a metal, Y usually ends among several cations, of which M is only one and needn't be the nearest, so a film's different bonds can give much the same products. In a silicate X may have no second Si, so that the reaction there cuts no bridge between two Si. These reactions missed our thin check against measurements: the lowest energies of reaction were about 1.1 eV (530%) too low, the measured ones lay between our lowest and typical ones, and one of three orders was wrong. In small molecules all four functionals put such tops about 0.2 eV (15%) under CCSD(T)'s, so their agreement doesn't bound the error. A typical value is also unsure by about 0.2 eV (11 to 27%), from the choice of bonds. In films with a metal, a harder search moved values by up to 0.4 eV (about half their size), and a large molecule's typical ones by far more."], "members": [{"member": "borophosphosilicate glass with three B and two P to 14 Si", "note": "M and X stay bonded.", "r²SCAN+rVV10": 1.33, "r²SCAN": 1.34, "rev-vdW-DF2": 1.3, "PBE0-D3(BJ)": 1.35}, {"member": "phosphosilicate glass with one P to eight Si", "note": "M and X stay bonded.", "r²SCAN+rVV10": 1.81, "r²SCAN": 1.83, "rev-vdW-DF2": 1.64, "PBE0-D3(BJ)": 1.82}], "agreement": {"margin": 0.1, "all methods": {"on_each_member's_sign": {"agree": 2, "disagree": 0}, "on_each_pair's_order": {"agree": 1, "disagree": 0}}, "r²SCAN against r²SCAN+rVV10": {"on_each_member's_sign": {"agree": 2, "disagree": 0}, "on_each_pair's_order": {"agree": 1, "disagree": 0}, "mean_difference": 0.015, "mean_absolute_difference_as_percent_of_the_mean_size": 1.0, "mean_absolute_difference_in_changes_between_members_as_percent_of_their_mean_size": 2.1}, "rev-vdW-DF2 against r²SCAN+rVV10": {"on_each_member's_sign": {"agree": 2, "disagree": 0}, "on_each_pair's_order": {"agree": 1, "disagree": 0}, "mean_difference": -0.1, "mean_absolute_difference_as_percent_of_the_mean_size": 6.4, "mean_absolute_difference_in_changes_between_members_as_percent_of_their_mean_size": 29.2}, "PBE0-D3(BJ) against r²SCAN+rVV10": {"on_each_member's_sign": {"agree": 2, "disagree": 0}, "on_each_pair's_order": {"agree": 1, "disagree": 0}, "mean_difference": 0.015, "mean_absolute_difference_as_percent_of_the_mean_size": 1.0, "mean_absolute_difference_in_changes_between_members_as_percent_of_their_mean_size": 2.1}}}, {"quantity": "the lowest energy of reaction, in eV", "methods_and_checks": ["Plane-wave PAW DFT in VASP 6.6.1, at Γ, in periodic amorphous cells with no surface, which a learned potential quenched or annealed and DFT relaxed. The learned potential PET-MAD searched the bonds, and r²SCAN+rVV10 repeated a few. The other methods are single points at its structures. A molecule H–Y splits across a bond M–X, to give M–Y and X–H. It reacts, with no second one to help it, and energies have no zero-point term. A top is a path's highest saddle, and its barrier counts from the lowest minimum found before it, inside the film. A lowest value is among the few bonds that DFT repeated, and a typical one is a mean over about three near the potential's median. Energies over the free gas include the strain of making room in a cell of fixed volume, which a surface would spare, and which can outweigh the bonds' own energies in a dense film or for a large molecule. At a metal, Y usually ends among several cations, of which M is only one and needn't be the nearest, so a film's different bonds can give much the same products. In a silicate X may have no second Si, so that the reaction there cuts no bridge between two Si. These reactions missed our thin check against measurements: the lowest energies of reaction were about 1.1 eV (530%) too low, the measured ones lay between our lowest and typical ones, and one of three orders was wrong. In small molecules all four functionals put such tops about 0.2 eV (15%) under CCSD(T)'s, so their agreement doesn't bound the error. A typical value is also unsure by about 0.2 eV (11 to 27%), from the choice of bonds. In films with a metal, a harder search moved values by up to 0.4 eV (about half their size), and a large molecule's typical ones by far more."], "members": [{"member": "borophosphosilicate glass with three B and two P to 14 Si", "note": "It leaves out lower products in which X has left M. M and X stay bonded.", "r²SCAN+rVV10": 0.21, "r²SCAN": 0.49, "rev-vdW-DF2": 0.37, "PBE0-D3(BJ)": 0.16}, {"member": "phosphosilicate glass with one P to eight Si", "note": "M and X stay bonded.", "r²SCAN+rVV10": -0.03, "r²SCAN": 0.26, "rev-vdW-DF2": 0.0, "PBE0-D3(BJ)": 0.04}], "agreement": {"margin": 0.1, "all methods": {"on_each_member's_sign": {"agree": 1, "disagree": 0, "too_close_to_tell": 1}, "on_each_pair's_order": {"agree": 1, "disagree": 0}}, "r²SCAN against r²SCAN+rVV10": {"on_each_member's_sign": {"agree": 1, "disagree": 0, "too_close_to_tell": 1}, "on_each_pair's_order": {"agree": 1, "disagree": 0}, "mean_difference": 0.285, "mean_absolute_difference_as_percent_of_the_mean_size": 237.5, "mean_absolute_difference_in_changes_between_members_as_percent_of_their_mean_size": 4.2}, "rev-vdW-DF2 against r²SCAN+rVV10": {"on_each_member's_sign": {"agree": 1, "disagree": 0, "too_close_to_tell": 1}, "on_each_pair's_order": {"agree": 1, "disagree": 0}, "mean_difference": 0.095, "mean_absolute_difference_as_percent_of_the_mean_size": 79.2, "mean_absolute_difference_in_changes_between_members_as_percent_of_their_mean_size": 54.2}, "PBE0-D3(BJ) against r²SCAN+rVV10": {"on_each_member's_sign": {"agree": 1, "disagree": 0, "too_close_to_tell": 1}, "on_each_pair's_order": {"agree": 1, "disagree": 0}, "mean_difference": 0.01, "mean_absolute_difference_as_percent_of_the_mean_size": 50.0, "mean_absolute_difference_in_changes_between_members_as_percent_of_their_mean_size": 50.0}}}, {"quantity": "a typical top over the free gas, in eV", "methods_and_checks": ["Plane-wave PAW DFT in VASP 6.6.1, at Γ, in periodic amorphous cells with no surface, which a learned potential quenched or annealed and DFT relaxed. The learned potential PET-MAD searched the bonds, and r²SCAN+rVV10 repeated a few. The other methods are single points at its structures. A molecule H–Y splits across a bond M–X, to give M–Y and X–H. It reacts, with no second one to help it, and energies have no zero-point term. A top is a path's highest saddle, and its barrier counts from the lowest minimum found before it, inside the film. A lowest value is among the few bonds that DFT repeated, and a typical one is a mean over about three near the potential's median. Energies over the free gas include the strain of making room in a cell of fixed volume, which a surface would spare, and which can outweigh the bonds' own energies in a dense film or for a large molecule. At a metal, Y usually ends among several cations, of which M is only one and needn't be the nearest, so a film's different bonds can give much the same products. In a silicate X may have no second Si, so that the reaction there cuts no bridge between two Si. These reactions missed our thin check against measurements: the lowest energies of reaction were about 1.1 eV (530%) too low, the measured ones lay between our lowest and typical ones, and one of three orders was wrong. In small molecules all four functionals put such tops about 0.2 eV (15%) under CCSD(T)'s, so their agreement doesn't bound the error. A typical value is also unsure by about 0.2 eV (11 to 27%), from the choice of bonds. In films with a metal, a harder search moved values by up to 0.4 eV (about half their size), and a large molecule's typical ones by far more."], "members": [{"member": "borophosphosilicate glass with three B and two P to 14 Si", "note": "It's over 3 bonds. M and X stay bonded at 3 of them.", "r²SCAN+rVV10": 1.25, "r²SCAN": 1.51, "rev-vdW-DF2": 1.26, "PBE0-D3(BJ)": 1.29}, {"member": "phosphosilicate glass with one P to eight Si", "note": "It's over 3 bonds. M and X stay bonded at 3 of them. A doubt at one of them: The path's stretches weren't all joined by saddles' own descents, so it may have a further hump.", "r²SCAN+rVV10": 1.4, "r²SCAN": 1.65, "rev-vdW-DF2": 1.27, "PBE0-D3(BJ)": 1.45}], "agreement": {"margin": 0.1, "all methods": {"on_each_member's_sign": {"agree": 2, "disagree": 0}, "on_each_pair's_order": {"agree": 0, "disagree": 0, "too_close_to_tell": 1}}, "r²SCAN against r²SCAN+rVV10": {"on_each_member's_sign": {"agree": 2, "disagree": 0}, "on_each_pair's_order": {"agree": 1, "disagree": 0}, "mean_difference": 0.255, "mean_absolute_difference_as_percent_of_the_mean_size": 19.2, "mean_absolute_difference_in_changes_between_members_as_percent_of_their_mean_size": 6.7}, "rev-vdW-DF2 against r²SCAN+rVV10": {"on_each_member's_sign": {"agree": 2, "disagree": 0}, "on_each_pair's_order": {"agree": 0, "disagree": 0, "too_close_to_tell": 1}, "mean_difference": -0.06, "mean_absolute_difference_as_percent_of_the_mean_size": 5.3, "mean_absolute_difference_in_changes_between_members_as_percent_of_their_mean_size": 93.3}, "PBE0-D3(BJ) against r²SCAN+rVV10": {"on_each_member's_sign": {"agree": 2, "disagree": 0}, "on_each_pair's_order": {"agree": 1, "disagree": 0}, "mean_difference": 0.045, "mean_absolute_difference_as_percent_of_the_mean_size": 3.4, "mean_absolute_difference_in_changes_between_members_as_percent_of_their_mean_size": 6.7}}}, {"quantity": "a typical barrier, in eV", "methods_and_checks": ["Plane-wave PAW DFT in VASP 6.6.1, at Γ, in periodic amorphous cells with no surface, which a learned potential quenched or annealed and DFT relaxed. The learned potential PET-MAD searched the bonds, and r²SCAN+rVV10 repeated a few. The other methods are single points at its structures. A molecule H–Y splits across a bond M–X, to give M–Y and X–H. It reacts, with no second one to help it, and energies have no zero-point term. A top is a path's highest saddle, and its barrier counts from the lowest minimum found before it, inside the film. A lowest value is among the few bonds that DFT repeated, and a typical one is a mean over about three near the potential's median. Energies over the free gas include the strain of making room in a cell of fixed volume, which a surface would spare, and which can outweigh the bonds' own energies in a dense film or for a large molecule. At a metal, Y usually ends among several cations, of which M is only one and needn't be the nearest, so a film's different bonds can give much the same products. In a silicate X may have no second Si, so that the reaction there cuts no bridge between two Si. These reactions missed our thin check against measurements: the lowest energies of reaction were about 1.1 eV (530%) too low, the measured ones lay between our lowest and typical ones, and one of three orders was wrong. In small molecules all four functionals put such tops about 0.2 eV (15%) under CCSD(T)'s, so their agreement doesn't bound the error. A typical value is also unsure by about 0.2 eV (11 to 27%), from the choice of bonds. In films with a metal, a harder search moved values by up to 0.4 eV (about half their size), and a large molecule's typical ones by far more."], "members": [{"member": "borophosphosilicate glass with three B and two P to 14 Si", "note": "It's over 3 bonds. M and X stay bonded at 3 of them.", "r²SCAN+rVV10": 1.92, "r²SCAN": 1.93, "rev-vdW-DF2": 1.89, "PBE0-D3(BJ)": 1.92}, {"member": "phosphosilicate glass with one P to eight Si", "note": "It's over 3 bonds. M and X stay bonded at 3 of them. A doubt at one of them: The path's stretches weren't all joined by saddles' own descents, so it may have a further hump.", "r²SCAN+rVV10": 1.79, "r²SCAN": 1.79, "rev-vdW-DF2": 1.54, "PBE0-D3(BJ)": 1.76}], "agreement": {"margin": 0.1, "all methods": {"on_each_member's_sign": {"agree": 2, "disagree": 0}, "on_each_pair's_order": {"agree": 1, "disagree": 0}}, "r²SCAN against r²SCAN+rVV10": {"on_each_member's_sign": {"agree": 2, "disagree": 0}, "on_each_pair's_order": {"agree": 1, "disagree": 0}, "mean_difference": 0.005, "mean_absolute_difference_as_percent_of_the_mean_size": 0.3, "mean_absolute_difference_in_changes_between_members_as_percent_of_their_mean_size": 7.7}, "rev-vdW-DF2 against r²SCAN+rVV10": {"on_each_member's_sign": {"agree": 2, "disagree": 0}, "on_each_pair's_order": {"agree": 1, "disagree": 0}, "mean_difference": -0.14, "mean_absolute_difference_as_percent_of_the_mean_size": 7.5, "mean_absolute_difference_in_changes_between_members_as_percent_of_their_mean_size": 169.2}, "PBE0-D3(BJ) against r²SCAN+rVV10": {"on_each_member's_sign": {"agree": 2, "disagree": 0}, "on_each_pair's_order": {"agree": 1, "disagree": 0}, "mean_difference": -0.015, "mean_absolute_difference_as_percent_of_the_mean_size": 0.8, "mean_absolute_difference_in_changes_between_members_as_percent_of_their_mean_size": 23.1}}}, {"quantity": "a typical energy of reaction, in eV", "methods_and_checks": ["Plane-wave PAW DFT in VASP 6.6.1, at Γ, in periodic amorphous cells with no surface, which a learned potential quenched or annealed and DFT relaxed. The learned potential PET-MAD searched the bonds, and r²SCAN+rVV10 repeated a few. The other methods are single points at its structures. A molecule H–Y splits across a bond M–X, to give M–Y and X–H. It reacts, with no second one to help it, and energies have no zero-point term. A top is a path's highest saddle, and its barrier counts from the lowest minimum found before it, inside the film. A lowest value is among the few bonds that DFT repeated, and a typical one is a mean over about three near the potential's median. Energies over the free gas include the strain of making room in a cell of fixed volume, which a surface would spare, and which can outweigh the bonds' own energies in a dense film or for a large molecule. At a metal, Y usually ends among several cations, of which M is only one and needn't be the nearest, so a film's different bonds can give much the same products. In a silicate X may have no second Si, so that the reaction there cuts no bridge between two Si. These reactions missed our thin check against measurements: the lowest energies of reaction were about 1.1 eV (530%) too low, the measured ones lay between our lowest and typical ones, and one of three orders was wrong. In small molecules all four functionals put such tops about 0.2 eV (15%) under CCSD(T)'s, so their agreement doesn't bound the error. A typical value is also unsure by about 0.2 eV (11 to 27%), from the choice of bonds. In films with a metal, a harder search moved values by up to 0.4 eV (about half their size), and a large molecule's typical ones by far more."], "members": [{"member": "borophosphosilicate glass with three B and two P to 14 Si", "note": "It's over 3 bonds. M and X stay bonded at 3 of them.", "r²SCAN+rVV10": 0.4, "r²SCAN": 0.65, "rev-vdW-DF2": 0.45, "PBE0-D3(BJ)": 0.4}, {"member": "phosphosilicate glass with one P to eight Si", "note": "It's over 3 bonds. M and X stay bonded at 3 of them.", "r²SCAN+rVV10": 0.56, "r²SCAN": 0.8, "rev-vdW-DF2": 0.56, "PBE0-D3(BJ)": 0.56}], "agreement": {"margin": 0.1, "all methods": {"on_each_member's_sign": {"agree": 2, "disagree": 0}, "on_each_pair's_order": {"agree": 1, "disagree": 0}}, "r²SCAN against r²SCAN+rVV10": {"on_each_member's_sign": {"agree": 2, "disagree": 0}, "on_each_pair's_order": {"agree": 1, "disagree": 0}, "mean_difference": 0.245, "mean_absolute_difference_as_percent_of_the_mean_size": 51.0, "mean_absolute_difference_in_changes_between_members_as_percent_of_their_mean_size": 6.3}, "rev-vdW-DF2 against r²SCAN+rVV10": {"on_each_member's_sign": {"agree": 2, "disagree": 0}, "on_each_pair's_order": {"agree": 1, "disagree": 0}, "mean_difference": 0.025, "mean_absolute_difference_as_percent_of_the_mean_size": 5.2, "mean_absolute_difference_in_changes_between_members_as_percent_of_their_mean_size": 31.2}, "PBE0-D3(BJ) against r²SCAN+rVV10": {"on_each_member's_sign": {"agree": 2, "disagree": 0}, "on_each_pair's_order": {"agree": 1, "disagree": 0}, "mean_difference": 0.0, "mean_absolute_difference_as_percent_of_the_mean_size": 0.0, "mean_absolute_difference_in_changes_between_members_as_percent_of_their_mean_size": 0.0}}}]}